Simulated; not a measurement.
{"material": "amorphous SiO₂/largely crystalline HfO₂ with an oxide layer of 50% La and 50% Sm", "family": "dipole layers between amorphous silica and largely crystalline hafnia", "design": {"dopant": "La", "codopant": "Sm", "share": 50}, "added_cations_1e14_per_cm2": {"La": 3.63, "Sm": 3.63}, "method": "Learned potentials made this structure. NEP89 quenched the two films, and PET-MAD relaxed them, and then, with every mass set to 25 u, melted the middle of the stack at 5000 K, held it at 3200 K for 4.5 ps, cooled it to 1400 K in 9 ps and then to 100 K, and relaxed it. r²SCAN in our DFT code at 500 eV (PAW, Γ point, dipole correction) then relaxed it for up to 12 steps, towards 0.12 eV/Å. Atoms tagged 0 stayed where the potentials put them, and those tagged 2 moved as one body. The undoped stacks' and crystalline oxides' values were calculated beforehand in our DFT code, with the same PAW files. A threshold shift is the vacuum step of a blank, which is the same stack with a layer of HfO₂, less this stack's. The learned potential is poor for open 4f shells, so it melted Y in place of Sm, and only the DFT relaxation tells the two apart. There Sm is trivalent, with its 4f electrons held in the core, so their levels are left out of the gap.", "check_against_measurements": "This method missed its check: for six elements, differences between mean shifts were 0.32 V off, where 0.25 was allowed and predicting no change gives 0.44. That supports a large change's direction, and not its size. The other quantities are unchecked. No measured shift was compared for Sm.", "limits": "There is no silicon channel, gate metal or fixed charge, and the layer was put at the interface by hand. The potentials have no explicit long-range electrostatics. PET-MAD's energies favour large dipoles more than r²SCAN's do, so it probably exaggerates differences between layers. The slab's free faces can set its gap. The melt's height is fixed by an assumed volume for each oxide, which the added thickness mostly repeats.", "note": "This is one small glass. Its step scatters from glass to glass by 0.6 to 1.2 V, depending on the layer, so only the mean of many is a prediction. A state's shares are as our DFT code divides it among the atoms, and another division would give other shares.", "caution": "Some of these results are doubtful; see the notes after them.", "zero_of_the_shifts": "The blank only adds HfO₂ to HfO₂, which should shift nothing, yet its vacuum step lies 0.26 ± 0.05 V from that of the stack with no layer, for an unknown cause. So the zero of these shifts is unsure by about that much, and those from the blank were mostly more negative than the measured ones.", "threshold_shift_of_all_cells_V": {"mean": -0.546, "standard_error": 0.072, "cells": 128, "mean_from_the_stack_with_no_layer": -0.282}, "r2SCAN": {"vacuum_step_hafnia_less_silica_eV": -1.284, "slab_gap_eV": 3.977, "highest_filled_state_shares": {"O": 0.94, "Si": 0.0, "Hf": 0.03, "Sm": 0.02, "La": 0.01}, "lowest_empty_state_shares": {"O": 0.41, "Si": 0.0, "Hf": 0.59, "Sm": 0.0, "La": 0.0}, "threshold_shift_V": -0.104, "largest_force_left_eV_per_angstrom": 0.713, "dopants": {"La": {"effective_coordination_number": 5.51, "oxygen_bond_angstrom": 2.403, "share_of_its_oxygens_on_Si": 0.57, "share_of_its_oxygens_on_Hf": 0.48}, "Sm": {"effective_coordination_number": 5.19, "oxygen_bond_angstrom": 2.348, "share_of_its_oxygens_on_Si": 0.87, "share_of_its_oxygens_on_Hf": 0.22}}, "Si_O_Si_bridges": 38, "oxygens_on_one_Si": 20, "O_O_bonds": 0}, "structure_from_the_learned_potentials": {"cell_angstrom": [10.5, 10.5, 29.0], "elements": "O O O Si O O Si Si O O O O O O Si O O Si Si O O O Si O O Si Si Si Si O O O Si Si O O O O O O O O O Si O Si O O O O O O Si Si Si O Si O Si O Si O O Si O Si Si O O O O O O O Hf O O O Hf O O O Hf O O O O Hf Hf Hf O Hf Hf Hf O Hf Hf O Hf O Hf Hf O O O Hf Hf O O O O O Hf O O O Hf O O O Hf Hf O Hf O Hf Hf O O O O O O O O O Hf O O O O O O O O O Sm O La La La Sm Sm O O La O O O O Sm O O O", "tags": "00101011101100111000011000001111010101111000110011001100011111110000110021212221121112122211212111211121221221111212221222212111111222112222121211111111111111111111", "positions_angstrom": [[1.993, 1.491, 8.741], [4.124, 2.274, 7.344], [2.87, 8.898, 12.753], [9.264, 4.665, 5.82], [8.604, 8.703, 10.088], [5.684, 2.677, 5.312], [4.817, 10.097, 9.403], [5.924, 3.279, 12.877], [8.377, 0.829, 10.368], [8.797, 4.752, 7.374], [1.714, 1.49, 19.877], [0.743, 5.581, 9.24], [2.145, 7.383, 7.804], [10.11, 0.345, 8.496], [3.805, 1.656, 11.357], [9.604, 8.209, 12.494], [3.35, 3.528, 9.628], [0.971, 0.713, 7.733], [4.201, 2.12, 5.738], [4.209, 0.537, 5.376], [8.827, 8.846, 5.829], [9.796, 9.256, 15.041], [7.892, 10.009, 9.44], [0.707, 1.694, 6.451], [6.186, 9.282, 5.809], [2.077, 8.446, 6.571], [9.853, 7.606, 6.139], [4.667, 9.713, 6.197], [9.241, 10.328, 16.165], [5.509, 8.774, 12.436], [9.147, 3.66, 9.519], [6.669, 4.555, 9.094], [0.854, 7.152, 8.769], [10.121, 4.876, 10.207], [7.365, 2.613, 7.443], [4.574, 3.034, 11.873], [4.688, 10.034, 7.785], [3.944, 8.976, 10.218], [4.262, 6.777, 11.719], [0.599, 7.996, 10.148], [5.732, 6.543, 18.861], [10.065, 7.369, 7.765], [2.804, 2.816, 5.165], [7.881, 3.848, 8.361], [4.358, 1.069, 9.941], [8.124, 1.277, 11.964], [1.689, 9.894, 7.176], [1.978, 3.761, 7.442], [0.215, 6.84, 14.495], [5.416, 10.269, 14.646], [3.549, 8.567, 5.896], [7.71, 10.076, 7.832], [3.805, 10.14, 16.923], [9.541, 7.876, 14.149], [2.926, 2.761, 8.311], [8.186, 3.61, 5.146], [1.425, 3.113, 6.057], [6.33, 9.881, 9.897], [9.648, 7.788, 10.936], [9.634, 1.616, 12.404], [5.796, 10.243, 13.108], [7.158, 2.564, 12.071], [7.317, 0.098, 12.727], [3.985, 8.362, 11.75], [9.304, 6.249, 5.403], [7.235, 2.443, 5.821], [7.643, 9.903, 6.222], [7.726, 0.898, 5.53], [0.358, 3.925, 11.285], [3.173, 10.125, 18.408], [0.268, 4.088, 5.486], [0.856, 7.983, 5.588], [8.297, 4.777, 23.801], [0.228, 10.039, 19.082], [1.753, 3.024, 23.425], [9.171, 3.077, 18.221], [8.295, 1.278, 23.797], [0.281, 10.026, 22.04], [9.668, 8.275, 22.326], [0.33, 5.774, 17.397], [3.431, 6.302, 17.682], [0.279, 3.027, 22.038], [9.042, 4.764, 17.027], [7.992, 7.41, 14.492], [9.504, 5.094, 20.239], [3.004, 10.032, 21.842], [4.22, 8.467, 20.229], [1.754, 10.026, 23.427], [1.754, 6.524, 23.421], [7.004, 6.525, 23.429], [9.363, 1.333, 20.142], [2.772, 3.284, 19.601], [4.42, 8.277, 22.323], [5.35, 10.09, 19.531], [3.048, 8.277, 23.793], [8.649, 9.78, 19.528], [0.211, 6.36, 19.303], [4.421, 1.198, 20.24], [7.0, 3.025, 23.426], [8.106, 0.784, 15.573], [7.746, 2.641, 19.632], [2.663, 2.937, 16.24], [0.605, 1.276, 23.853], [9.443, 4.077, 15.287], [3.048, 4.775, 23.792], [9.667, 1.276, 22.326], [0.165, 1.583, 18.5], [5.856, 8.279, 23.854], [5.53, 3.024, 22.035], [5.698, 2.782, 14.368], [1.464, 2.963, 17.804], [6.486, 2.687, 18.009], [5.624, 4.561, 18.206], [3.006, 6.527, 21.837], [2.293, 4.516, 15.16], [5.532, 6.527, 22.039], [4.415, 1.275, 22.326], [0.607, 4.778, 23.851], [1.813, 5.058, 19.719], [8.255, 10.026, 21.842], [7.003, 10.026, 23.426], [9.666, 4.776, 22.326], [8.298, 8.276, 23.799], [7.581, 6.557, 19.878], [0.607, 8.273, 23.852], [3.49, 6.574, 19.579], [1.995, 9.832, 19.945], [7.054, 0.679, 19.58], [1.726, 7.795, 19.627], [4.556, 0.65, 12.479], [9.464, 8.002, 20.228], [8.254, 6.526, 21.843], [0.282, 6.525, 22.032], [5.855, 4.775, 23.85], [2.985, 9.226, 15.899], [3.922, 3.453, 17.843], [4.419, 4.775, 22.321], [5.854, 1.275, 23.852], [3.001, 3.021, 21.838], [3.046, 1.277, 23.801], [4.299, 4.682, 20.14], [8.252, 3.029, 21.842], [1.8, 1.91, 14.705], [5.534, 10.027, 22.033], [8.604, 6.58, 18.198], [8.536, 9.554, 17.475], [6.223, 1.492, 16.055], [5.127, 7.022, 15.263], [0.406, 3.567, 13.757], [6.666, 7.663, 16.767], [4.886, 4.983, 10.364], [2.916, 0.107, 14.118], [6.09, 6.807, 13.482], [9.287, 6.168, 10.818], [2.234, 1.531, 11.652], [2.216, 6.753, 15.808], [6.116, 4.847, 12.579], [6.961, 8.604, 19.659], [5.38, 9.893, 17.414], [6.981, 4.53, 19.767], [0.2, 1.756, 10.464], [6.985, 5.116, 16.802], [3.835, 1.147, 16.261], [10.473, 0.726, 16.727]]}, "structure_after_r2SCAN": {"cell_angstrom": [10.5, 10.5, 29.0], "elements": "O O O Si O O Si Si O O O O O O Si O O Si Si O O O Si O O Si Si Si Si O O O Si Si O O O O O O O O O Si O Si O O O O O O Si Si Si O Si O Si O Si O O Si O Si Si O O O O O O O Hf O O O Hf O O O Hf O O O O Hf Hf Hf O Hf Hf Hf O Hf Hf O Hf O Hf Hf O O O Hf Hf O O O O O Hf O O O Hf O O O Hf Hf O Hf O Hf Hf O O O O O O O O O Hf O O O O O O O O O Sm O La La La Sm Sm O O La O O O O Sm O O O", "tags": "00101011101100111000011000001111010101111000110011001100011111110000110021212221121112122211212111211121221221111212221222212111111222112222121211111111111111111111", "positions_angstrom": [[1.993, 1.491, 8.741], [4.124, 2.274, 7.344], [2.586, 8.688, 12.655], [9.264, 4.665, 5.82], [8.574, 8.597, 9.971], [5.684, 2.677, 5.312], [4.73, 9.892, 9.412], [5.975, 3.151, 12.813], [8.146, 0.728, 10.287], [8.797, 4.752, 7.374], [1.679, 1.597, 19.474], [0.734, 5.574, 9.216], [2.145, 7.383, 7.804], [10.11, 0.345, 8.496], [3.814, 1.377, 11.557], [9.596, 8.275, 12.342], [3.317, 3.481, 9.644], [0.971, 0.713, 7.733], [4.201, 2.12, 5.738], [4.209, 0.537, 5.376], [8.827, 8.846, 5.829], [10.153, 9.286, 14.698], [7.752, 9.878, 9.419], [0.707, 1.694, 6.451], [6.186, 9.282, 5.809], [2.077, 8.446, 6.571], [9.853, 7.606, 6.139], [4.667, 9.713, 6.197], [9.422, 10.438, 15.702], [5.239, 8.64, 12.372], [9.134, 3.636, 9.5], [6.683, 4.592, 9.066], [0.854, 7.152, 8.769], [10.114, 4.844, 10.16], [7.365, 2.613, 7.443], [4.639, 2.775, 11.855], [4.688, 10.034, 7.785], [3.758, 8.795, 10.147], [4.067, 6.608, 11.666], [0.61, 7.995, 10.129], [5.716, 6.701, 18.506], [10.065, 7.369, 7.765], [2.804, 2.816, 5.165], [7.881, 3.848, 8.361], [4.397, 0.811, 10.145], [8.051, 1.016, 11.942], [1.689, 9.894, 7.176], [1.978, 3.761, 7.442], [0.387, 6.753, 14.067], [5.922, 9.797, 14.742], [3.549, 8.567, 5.896], [7.71, 10.076, 7.832], [3.746, 10.302, 16.474], [9.718, 7.848, 13.937], [2.926, 2.761, 8.311], [8.186, 3.61, 5.146], [1.425, 3.113, 6.057], [6.229, 9.477, 9.807], [9.637, 7.758, 10.829], [9.616, 1.097, 12.314], [5.639, 10.002, 13.194], [7.288, 2.424, 12.178], [7.052, -0.119, 12.481], [3.751, 8.187, 11.697], [9.304, 6.249, 5.403], [7.235, 2.443, 5.821], [7.643, 9.903, 6.222], [7.726, 0.898, 5.53], [0.353, 3.905, 11.238], [3.005, 10.334, 17.907], [0.268, 4.088, 5.486], [0.856, 7.983, 5.588], [8.282, 4.885, 23.344], [0.208, 10.14, 18.617], [1.738, 3.132, 22.968], [9.217, 3.12, 17.742], [8.28, 1.386, 23.34], [0.267, 10.134, 21.583], [9.653, 8.383, 21.87], [0.203, 5.728, 16.98], [3.575, 6.253, 17.244], [0.265, 3.135, 21.581], [8.885, 4.882, 16.653], [8.215, 7.445, 14.418], [9.498, 5.182, 19.771], [2.99, 10.14, 21.385], [4.181, 8.605, 19.766], [1.739, 10.133, 22.971], [1.739, 6.632, 22.964], [6.99, 6.633, 22.972], [9.395, 1.446, 19.697], [2.799, 3.346, 19.141], [4.405, 8.385, 21.867], [5.372, 10.23, 19.172], [3.033, 8.385, 23.337], [8.683, 9.934, 19.102], [0.231, 6.414, 18.819], [4.394, 1.341, 19.788], [6.986, 3.133, 22.969], [8.408, 0.905, 14.953], [7.814, 2.808, 19.199], [2.825, 3.04, 15.776], [0.59, 1.384, 23.397], [9.164, 4.299, 14.875], [3.033, 4.883, 23.335], [9.653, 1.383, 21.869], [0.236, 1.693, 18.017], [5.842, 8.387, 23.397], [5.515, 3.132, 21.579], [5.678, 2.818, 14.336], [1.572, 3.025, 17.344], [6.581, 2.901, 17.581], [5.591, 4.731, 17.777], [2.992, 6.635, 21.381], [2.641, 4.683, 14.72], [5.517, 6.635, 21.582], [4.4, 1.383, 21.869], [0.592, 4.886, 23.394], [1.831, 5.155, 19.244], [8.241, 10.134, 21.386], [6.988, 10.134, 22.969], [9.651, 4.884, 21.87], [8.283, 8.383, 23.342], [7.574, 6.7, 19.44], [0.592, 8.381, 23.395], [3.486, 6.674, 19.13], [1.966, 9.92, 19.481], [7.069, 0.845, 19.104], [1.731, 7.88, 19.09], [4.338, 0.466, 12.866], [9.453, 8.129, 19.786], [8.24, 6.634, 21.386], [0.267, 6.633, 21.575], [5.841, 4.883, 23.394], [2.937, 9.327, 15.496], [4.008, 3.455, 17.466], [4.404, 4.883, 21.865], [5.839, 1.383, 23.395], [2.986, 3.129, 21.382], [3.032, 1.385, 23.345], [4.298, 4.793, 19.71], [8.237, 3.137, 21.385], [1.56, 2.293, 14.421], [5.519, 10.134, 21.576], [8.547, 6.77, 17.741], [8.546, 9.812, 16.984], [6.461, 1.391, 15.837], [5.122, 7.061, 14.91], [0.469, 4.249, 13.638], [6.716, 7.925, 16.448], [4.856, 4.873, 10.342], [1.768, 0.098, 13.823], [6.316, 6.734, 13.242], [9.293, 6.133, 10.8], [2.212, 1.287, 11.707], [2.722, 6.91, 15.216], [6.133, 4.702, 12.412], [6.974, 8.768, 19.152], [5.271, 10.029, 17.123], [7.007, 4.687, 19.313], [0.132, 1.662, 10.449], [6.862, 5.362, 16.368], [3.818, 1.213, 15.693], [10.727, 0.731, 16.243]]}, "notes_on_the_results": {"known_limit": "Where our DFT code holds a lanthanide's 4f shell in the core, it uses pslibrary's PAW files with an added f projector. That projector was set by agreement with VASP, so a repeat in VASP isn't wholly independent. "}, "run_times": ["melt and quench of 2 cells with the learned potential PET-MAD, 64 runs (164 atoms): 2,513 to 6,662 s each on 4 vCPUs (AMD EPYC, Intel Xeon).", "r²SCAN relaxation in our DFT code, 128 runs (164 atoms): 166 to 1,082 s each on 16 vCPUs (AMD EPYC, Intel Xeon).", "HSE06 single point in our DFT code, 4 runs (164 atoms): 564 to 1,004 s each on 16 vCPUs (AMD EPYC, Intel Xeon)."]}